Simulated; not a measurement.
{"formula": "SrRh6SiBi3", "space_group": "P-6m2", "property": "electric field gradients and quadrupole couplings", "method": {"name": "r²SCAN", "program": "dft", "known_error": "In our tests on 74 crystals, 83 quadrupole couplings of various elements lay typically 10% from the measured ones, and within 25% four times in five, though small ones can be far off."}, "notes": ["The gradients are for atoms at rest. Vzz is the tensor's principal value of largest size. A coupling is the size of eQVzz/h, for the isotope's tabulated quadrupole moment Q (Stone, IAEA, INDC(NDS)-0833, 2021, and for Bi arXiv:2503.19488). A site's number counts its element's sites in the structure's order. The gradients are calculated with harder PAW data than usual, which can change the gradients at elements other than Bi by about a tenth.", "Spin–orbit coupling is left out, which can move the gradients at and beside Bi. In our tests it moved some heavy elements' by next to nothing, and Bi's in Bi₂Se₃ by over half."], "caution": "Some of these results are doubtful; see the notes after them.", "structure": {"cell": {"a": 7.675, "c": 3.991}, "sites": [["Sr", "1a", 0, 0, 0], ["Rh", "3j", 0.5168, 0.4832, 0], ["Rh", "3k", 0.215, 0.785, 0.5], ["Si", "1c", "1/3", "2/3", 0], ["Bi", "3k", 0.8094, 0.1906, 0.5]], "relaxed_in": "r²SCAN", "starting_structure": "a calculated one from the Open Quantum Materials Database"}, "values": {"sites": {"Sr": {"Vzz_1e21_V_per_m2": -0.62, "asymmetry": 0.0, "isotope": "87Sr", "quadrupole_coupling_size_MHz": 4.56, "highest_NQR_line_MHz": 0.76}, "Rh1": {"Vzz_1e21_V_per_m2": -1.17, "asymmetry": 0.72}, "Rh2": {"Vzz_1e21_V_per_m2": 2.74, "asymmetry": 0.17}, "Si": {"Vzz_1e21_V_per_m2": 0.25, "asymmetry": 0.0}, "Bi": {"Vzz_1e21_V_per_m2": 24.7, "asymmetry": 0.69, "Vzz_axis": "at right angles to c", "isotope": "209Bi", "quadrupole_coupling_size_MHz": 252, "highest_NQR_line_MHz": 40.3}}}, "ground_state": {"method": "r²SCAN", "program": "dft", "energy_above_hull_meV_per_atom": 34, "magnetic_order": "none"}, "notes_on_the_results": {"notes": ["By Löwdin's projections, Bi's p orbital along the axis of Vzz holds 1.02 electrons, and the two across it 1.12 each on average. These counts move charge from anions to cations, so they compare only between sites with like neighbours, and to about 0.03 electron. In our tests an imbalance of under 0.2 electron followed the gradient poorly.", "At Sr, Rh1, Rh2 and Si, a coarser mesh of k-points may change the gradient by up to a quarter, or by 0.04 × 10²¹ V/m² where it is small."]}, "run_times": {"this_property": ["r²SCAN single point with electric field gradients (11 atoms, 1,296 k-points, 800 eV cutoff): 42 s on 16 vCPUs (AMD EPYC).", "r²SCAN single point with electric field gradients (11 atoms, 637 k-points, 800 eV cutoff): 78 s on 4 vCPUs (AMD EPYC).", "r²SCAN single point (11 atoms, 637 k-points): 47 s on 4 vCPUs (AMD EPYC).", "Together these used 20 vCPU-minutes."]}}